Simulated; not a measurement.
{"material": "PtSSe (S–Pt–Se from the bottom) on SnS₂, parallel", "series": ["One layer on SnS₂, parallel, on a common lattice: the upper layer changes", "PtSSe (S–Pt–Se from the bottom) on one layer, parallel, on a common lattice: the lower layer changes"], "method": "Plane-wave PAW DFT in VASP, with static nuclei and a dipole correction, for a free-standing stack. It's relaxed in r²SCAN+rVV10 at 400 eV and 12×12 k-points, and again in each of rev-vdW-DF2, optB86b-vdW and LDA, on that method's own lattice. The layers are strained to one lattice, at which their tensions cancel, so there is no moiré. HSE06-D3(BJ) gives single points on the r²SCAN+rVV10 structures, at 350 eV and 9×9 k-points. Levels are generalised Kohn–Sham ones, on the mesh and the lines of symmetry, or for HSE06 on its mesh and at the main method's edges and valleys. Spin–orbit coupling is left out unless it's named, and starts with spin were tried in r²SCAN+rVV10. Each layer's type of structure is assumed, and it may never have been made in that form. The whole upper layer is shifted along the cell's long diagonal, and at each shift only its mean place in the plane is held. Each stacking keeps its symmetry, which in the hollows is threefold. Barriers and stresses are read from a Fourier series through those energies and slopes. Real bilayers switch by moving their walls, so the barrier gives no coercive field. The FFT grids are set by hand, so that compared runs share them, and VASP warns wherever one is under its accurate size.", "definitions": "In the eclipsed stacking the facing anions lie over each other, and the hollow ones are a third and two thirds of the cell's long diagonal from it. A stacking's letters are its planes' sites from the bottom, with capitals for the anions and a space between layers. Two layers are parallel if the sites run the same way from the first plane of each to its second. The binding energy is against the layers alone on the same lattice, per area of one interface, and a spacing is between the facing planes of atoms. The potential's step is the electrostatic potential in the vacuum above less that below, and so is positive where the dipole points up. An electron's vacuum level is that much higher below than above. The polarisation is the dipole per area, which is ε₀ times the step. The moved electrons are those that cross the middle of a gap as the layers are put together.", "known_errors": ["Against measurements, r²SCAN+rVV10's mean absolute error, as a share of their mean, is 16% for the steps of BN's and four dichalcogenides' parallel stacks of 2 to 6 layers (chiefly Wang et al., arXiv:2108.07659, and Cao et al., arXiv:2407.20303; 14 values, mostly too low; 18% in changes between like cases, with 13 of 16 the right way; mark met); 2.8% for a BN bilayer's steps up to 1.7 GPa (arXiv:2609.30491; 5 values, mostly too high; 13% in changes between like cases, with 10 of 10 the right way; mark met); 6% for the splittings at K between the layers of WSe₂ (2 values; 36% in changes between like cases, with 1 of 1 the right way; mark met); 7% for bilayers' shear modes (10 values, mostly too low; 29% in changes between like cases, with 4 of 4 the right way; mark met); 6% for their breathing modes (7 values, mostly too low; 48% in changes between like cases, with 5 of 5 the right way; mark met); 51% for a shear wall's width in WS₂ (Weston et al., arXiv:1911.12664, who don't define it; 1 value, too high; mark missed); 0.3% for hexagonal layers' lattice constants, against their bulk crystals' (11 values, mostly too high; 2.2% in changes between like cases, with 53 of 53 the right way; mark met); 1.6% for the distances between layers' middles, against their bulk crystals' (13 values, mostly too high; 3.4% in changes between like cases, with 67 of 67 the right way; mark met). The marks are our own, and were set beforehand.", "Barriers and binding energies weren't checked against measurements. In an early sample of these bilayers, the bridge's energy differs from the RPA's by 6% (40 cases, and 30% at worst) in r²SCAN+rVV10, and by 77% (40 cases, mostly above, and 124% at worst) in HSE06-D3(BJ). Neither the RPA nor HSE06-D3(BJ) has its own spacings, on which that energy depends steeply.", "The LDA has no long-range dispersion. Its binding energies in an early sample of bilayers differ from r²SCAN+rVV10's by 34% (144 cases, mostly below, and 50% at worst).", "In an early sample, Quantum ESPRESSO differs from VASP by 7% (47 cases, mostly below, and at worst −9.9 against +1.9 mV) in the step, and 11% (56 cases, mostly below, and 18% at worst) in the bridge's energy. Each such percentage is the sum of the differences' sizes over the sum of the values'. A later case can differ by more than the sample's worst.", "A Janus layer's own step differs between the codes through Quantum ESPRESSO's potentials, which were made for PBE. In one MoSSe layer its step is 11% under VASP's with PseudoDojo's and 5% over with SG15's, while harder potentials move VASP's by under 2%.", "Band edges and gaps weren't checked against measurements. These methods' gaps, HSE06's included, are usually under a free layer's quasiparticle gap."], "layers_from_the_bottom": [{"layer": "SnS₂", "structure": "octahedral (T)", "r²SCAN+rVV10": {"own_lattice_constant_A": 3.655, "strain_percent": -0.69, "size_of_its_own_step_V": 0.0}}, {"layer": "PtSSe (S–Pt–Se from the bottom)", "structure": "octahedral (T)", "r²SCAN+rVV10": {"own_lattice_constant_A": 3.607, "strain_percent": 0.65, "size_of_its_own_step_V": 0.736}}], "symmetry": "The two hollow stackings aren't related by symmetry, so they can differ in energy, and their dipoles needn't be opposite.", "lattice_constant_A": {"r²SCAN+rVV10": 3.63, "rev-vdW-DF2": 3.651, "optB86b-vdW": 3.646, "LDA": 3.607}, "binding_energy_in_the_lower_hollow_meV_per_A2": {"r²SCAN+rVV10": 17.78, "LDA": 14.68}, "stackings": {"first hollow": {"sites": "AbC AbC", "spacing_A": {"r²SCAN+rVV10": 2.902, "rev-vdW-DF2": 2.703, "optB86b-vdW": 2.729, "LDA": 2.466}, "potential's_step_mV": {"r²SCAN+rVV10": 561.6, "rev-vdW-DF2": 550.8, "optB86b-vdW": 559.2, "LDA": 478.4, "HSE06-D3(BJ)": 628.6}, "upward_force_left_on_the_upper_layer_eV_per_A_per_cell": {"HSE06-D3(BJ)": -0.106}, "electrons_moved_up_1e12_per_cm2": {"r²SCAN+rVV10": [4.55]}, "shear_mode_of_rigid_layers_per_cm": {"r²SCAN+rVV10": 19.9, "rev-vdW-DF2": 23.6, "optB86b-vdW": 22.9, "LDA": 29.6}, "breathing_mode_of_rigid_layers_per_cm": {"r²SCAN+rVV10": 28.2, "rev-vdW-DF2": 29.2, "optB86b-vdW": 28.7, "LDA": 31.5}, "gap_eV": {"r²SCAN+rVV10": 1.133, "rev-vdW-DF2": 0.685, "rev-vdW-DF2 with spin–orbit coupling": 0.602, "optB86b-vdW": 0.718, "LDA": 0.558, "HSE06": 1.689}, "valence_and_conduction_edges_against_the_vacuum_above_eV": {"r²SCAN+rVV10": [-5.688, -4.555], "rev-vdW-DF2": [-5.521, -4.836], "rev-vdW-DF2 with spin–orbit coupling": [-5.426, -4.824], "optB86b-vdW": [-5.486, -4.769], "LDA": [-5.377, -4.819], "HSE06": [-5.96, -4.271]}, "their_places": {"r²SCAN+rVV10": ["0.28 of the way from Γ to K, with 13% and 87% on the layers from the bottom", "M, with 94% and 6% on the layers from the bottom"], "rev-vdW-DF2 with spin–orbit coupling": ["0.31 of the way from Γ to K, with 15% and 85% on the layers from the bottom", "M, with 91% and 9% on the layers from the bottom"], "HSE06": ["0.28 of the way from Γ to K, with 15% and 85% on the layers from the bottom", "M, with 95% and 5% on the layers from the bottom"]}}, "second hollow": {"sites": "AbC BcA", "energy_over_the_first_hollow_meV_per_cell": {"r²SCAN+rVV10": 1.03, "optB86b-vdW": 10.93, "LDA": 20.05, "HSE06-D3(BJ)": 13.58}, "spacing_A": {"r²SCAN+rVV10": 2.982, "rev-vdW-DF2": 2.867, "optB86b-vdW": 2.874, "LDA": 2.719}, "potential's_step_mV": {"r²SCAN+rVV10": 663.4, "rev-vdW-DF2": 662.4, "optB86b-vdW": 667.9, "LDA": 628.6, "HSE06-D3(BJ)": 721.5}, "upward_force_left_on_the_upper_layer_eV_per_A_per_cell": {"HSE06-D3(BJ)": -0.102}, "electrons_moved_up_1e12_per_cm2": {"r²SCAN+rVV10": [1.31]}, "shear_mode_of_rigid_layers_per_cm": {"r²SCAN+rVV10": 18.0, "rev-vdW-DF2": 18.3, "optB86b-vdW": 18.3, "LDA": 20.2}, "breathing_mode_of_rigid_layers_per_cm": {"r²SCAN+rVV10": 31.4, "rev-vdW-DF2": 32.5, "optB86b-vdW": 32.4, "LDA": 35.8}, "gap_eV": {"r²SCAN+rVV10": 1.242, "rev-vdW-DF2": 0.821, "rev-vdW-DF2 with spin–orbit coupling": 0.728, "optB86b-vdW": 0.847, "LDA": 0.739, "HSE06": 1.802}, "valence_and_conduction_edges_against_the_vacuum_above_eV": {"r²SCAN+rVV10": [-5.718, -4.475], "rev-vdW-DF2": [-5.589, -4.768], "rev-vdW-DF2 with spin–orbit coupling": [-5.491, -4.762], "optB86b-vdW": [-5.546, -4.699], "LDA": [-5.503, -4.764], "HSE06": [-5.995, -4.193]}, "their_places": {"r²SCAN+rVV10": ["0.31 of the way from Γ to K, with 13% and 87% on the layers from the bottom", "M, with 98% and 2% on the layers from the bottom"], "rev-vdW-DF2 with spin–orbit coupling": ["0.34 of the way from Γ to K, with 13% and 87% on the layers from the bottom", "M, with 97% and 3% on the layers from the bottom"], "HSE06": ["0.31 of the way from Γ to K, with 14% and 86% on the layers from the bottom", "M, with 98% and 2% on the layers from the bottom"]}}, "bridge": {"sites": "midway between the hollows", "energy_over_the_first_hollow_meV_per_cell": {"r²SCAN+rVV10": 20.78, "LDA": 41.48, "HSE06-D3(BJ)": 38.79}, "spacing_A": {"r²SCAN+rVV10": 3.086, "LDA": 2.795}, "potential's_step_mV": {"r²SCAN+rVV10": 625.7, "LDA": 574.8, "HSE06-D3(BJ)": 688.7}, "upward_force_left_on_the_upper_layer_eV_per_A_per_cell": {"HSE06-D3(BJ)": -0.097}}, "eclipsed": {"sites": "AbC CaB", "energy_over_the_first_hollow_meV_per_cell": {"r²SCAN+rVV10": 88.86, "optB86b-vdW": 105.2, "LDA": 115.14, "HSE06-D3(BJ)": 149.78}, "spacing_A": {"r²SCAN+rVV10": 3.719, "rev-vdW-DF2": 3.613, "optB86b-vdW": 3.613, "LDA": 3.575}, "potential's_step_mV": {"r²SCAN+rVV10": 670.9, "rev-vdW-DF2": 642.7, "optB86b-vdW": 649.5, "LDA": 615.3, "HSE06-D3(BJ)": 730.1}, "upward_force_left_on_the_upper_layer_eV_per_A_per_cell": {"HSE06-D3(BJ)": -0.079}}}, "sliding_between_the_hollows": {"change_in_the_step_from_the_first_to_the_second_mV": {"r²SCAN+rVV10": 101.8, "rev-vdW-DF2": 111.6, "optB86b-vdW": 108.7, "LDA": 150.2, "HSE06-D3(BJ)": 92.9}, "half_the_change_in_polarisation_pC_per_m": {"r²SCAN+rVV10": 0.451, "rev-vdW-DF2": 0.494, "optB86b-vdW": 0.481, "LDA": 0.665, "HSE06-D3(BJ)": 0.411}, "methods_agree_on_that_change's_sign": "yes", "methods_agree_on_the_lower_hollow": "yes", "barrier_from_the_lower_hollow_meV_per_cell": {"r²SCAN+rVV10": 20.78, "LDA": 41.54}, "barrier_from_the_lower_hollow_meV_per_A2": {"r²SCAN+rVV10": 1.821, "LDA": 3.686}, "barrier_from_the_higher_hollow_meV_per_cell": {"r²SCAN+rVV10": 19.75, "LDA": 21.49}, "largest_shear_stress_out_of_the_lower_hollow_MPa": {"r²SCAN+rVV10": 454.0, "optB86b-vdW": 600.0, "LDA": 918.0}}, "r²SCAN+rVV10_along_the_long_diagonal": {"shift_from_the_eclipsed_stacking_A": [0.0, 1.048, 2.096, 2.62, 3.143, 3.667, 4.191, 5.239], "energy_meV_per_cell": [88.86, 59.54, 0.0, 12.41, 20.78, 12.1, 1.03, 58.78], "spacing_A": [3.719, 3.41, 2.902, 3.004, 3.086, 3.047, 2.982, 3.41], "potential's_step_mV": [670.9, 643.2, 561.6, 588.4, 625.7, 652.6, 663.4, 657.8]}, "r²SCAN+rVV10_structure_in_the_first_hollow": {"cell_A": [[3.1435, -1.8149, 0.0], [3.1435, 1.8149, 0.0], [0.0, 0.0, 23.0]], "fractional_positions": {"S": "0.0000 0.0000 0.3173; 0.6667 0.6667 0.4457; 0.0000 0.0000 0.5719", "Sn": "0.3333 0.3333 0.3815", "Pt": "0.3333 0.3333 0.6244", "Se": "0.6667 0.6667 0.6827"}}, "run_times": ["r²SCAN+rVV10 relaxation in VASP, 15 runs (3 to 6 atoms): 53 to 454 s each on 8 vCPUs (AMD EPYC, Intel Xeon).", "r²SCAN+rVV10 relaxation in VASP, 6 runs (6 atoms): 318 to 2,233 s each on 16 vCPUs (AMD EPYC, Intel Xeon).", "r²SCAN+rVV10 single point and bands in VASP, 2 runs (6 atoms): 111 to 122 s each on 16 vCPUs (AMD EPYC).", "r²SCAN+rVV10 single points in VASP, 2 runs (6 atoms): 636 to 675 s each on 8 vCPUs (AMD EPYC).", "rev-vdW-DF2 relaxation in VASP, 18 runs (3 to 6 atoms): 47 to 399 s each on 8 vCPUs (AMD EPYC, Intel Xeon).", "rev-vdW-DF2 single point and bands in VASP, 2 runs (6 atoms): 93 to 135 s each on 8 vCPUs (Intel Xeon).", "rev-vdW-DF2 single point and bands with spin–orbit coupling in VASP, 2 runs (6 atoms): 269 to 300 s each on 16 vCPUs (AMD EPYC, Intel Xeon).", "rev-vdW-DF2 single points in VASP, 2 runs (6 atoms): 266 to 272 s each on 8 vCPUs (AMD EPYC).", "optB86b-vdW relaxation in VASP, 18 runs (3 to 6 atoms): 34 to 407 s each on 8 vCPUs (AMD EPYC, Intel Xeon).", "optB86b-vdW single point and bands in VASP, 2 runs (6 atoms): 87 to 130 s each on 8 vCPUs (AMD EPYC, Intel Xeon).", "optB86b-vdW single points in VASP, 2 runs (6 atoms): 193 to 328 s each on 8 vCPUs (AMD EPYC).", "LDA relaxation in VASP, 18 runs (3 to 6 atoms): 21 to 489 s each on 8 vCPUs (AMD EPYC, Intel Xeon).", "LDA single point and bands in VASP, 2 runs (6 atoms): 99 to 106 s each on 8 vCPUs (AMD EPYC, Intel Xeon).", "LDA single points in VASP, 2 runs (6 atoms): 156 to 234 s each on 8 vCPUs (AMD EPYC, Intel Xeon).", "HSE06-D3(BJ) single point in VASP, 4 runs (6 atoms): 818 to 3,026 s each on 32 vCPUs (AMD EPYC).", "r²SCAN+rVV10 single points with spin in VASP, 2 runs (6 atoms): 293 to 299 s each on 8 vCPUs (AMD EPYC).", "r²SCAN+rVV10 single points of the layers, together and alone, in VASP, 2 runs (6 atoms): 203 to 234 s each on 8 vCPUs (AMD EPYC)."]}